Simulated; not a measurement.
{"material": "amorphous SiO₂/largely crystalline HfO₂ with an oxide layer of 75% La and 25% B", "family": "dipole layers between amorphous silica and largely crystalline hafnia", "design": {"dopant": "B", "codopant": "La", "share": 75}, "added_cations_1e14_per_cm2": {"B": 1.81, "La": 5.44}, "method": "Learned potentials made this structure. NEP89 quenched the two films, and PET-MAD relaxed them, and then, with every mass set to 25 u, melted the middle of the stack at 5000 K, held it at 3200 K for 4.5 ps, cooled it to 1400 K in 9 ps and then to 100 K, and relaxed it. r²SCAN at 500 eV (PAW, Γ point, dipole correction) then relaxed it for up to 12 steps, towards 0.12 eV/Å. Atoms tagged 0 stayed where the potentials put them, and those tagged 2 moved as one body. The undoped stacks' and crystalline oxides' values were calculated beforehand in the DFT code, with the same PAW files. A threshold shift is the vacuum step of a blank, which is the same stack with a layer of HfO₂, less this stack's.", "check_against_measurements": "This method missed its check: for six elements, differences between mean shifts were 0.32 V off, where 0.25 was allowed and predicting no change gives 0.44. That supports a large change's direction, and not its size. The other quantities are unchecked.", "limits": "There is no silicon channel, gate metal or fixed charge, and the layer was put at the interface by hand. The potentials have no explicit long-range electrostatics. PET-MAD's energies favour large dipoles more than r²SCAN's do, so it probably exaggerates differences between layers. The slab's free faces can set its gap. The melt's height is fixed by an assumed volume for each oxide, which the added thickness mostly repeats.", "note": "This is one small glass. Its step scatters from glass to glass by 0.6 to 1.2 V, depending on the layer, so only the mean of many is a prediction. A state's shares are as the DFT code divides it among the atoms, and another division would give other shares.", "zero_of_the_shifts": "The blank only adds HfO₂ to HfO₂, which should shift nothing, yet its vacuum step lies 0.26 ± 0.05 V from that of the stack with no layer, for an unknown cause. So the zero of these shifts is unsure by about that much, and those from the blank were mostly more negative than the measured ones.", "threshold_shift_of_all_cells_V": {"mean": -0.609, "standard_error": 0.068, "cells": 127, "mean_from_the_stack_with_no_layer": -0.345}, "r2SCAN": {"vacuum_step_hafnia_less_silica_eV": -0.903, "slab_gap_eV": 4.332, "highest_filled_state_shares": {"Si": 0.0, "O": 0.93, "Hf": 0.01, "La": 0.05, "B": 0.0}, "lowest_empty_state_shares": {"Si": 0.01, "O": 0.23, "Hf": 0.17, "La": 0.59, "B": 0.0}, "threshold_shift_V": -0.49, "largest_force_left_eV_per_angstrom": 0.533, "dopants": {"B": {"effective_coordination_number": 2.96, "oxygen_bond_angstrom": 1.378, "share_of_its_oxygens_on_Si": 0.0, "share_of_its_oxygens_on_Hf": 0.83}, "La": {"effective_coordination_number": 5.85, "oxygen_bond_angstrom": 2.439, "share_of_its_oxygens_on_Si": 0.22, "share_of_its_oxygens_on_Hf": 0.7}}, "Si_O_Si_bridges": 47, "oxygens_on_one_Si": 3, "O_O_bonds": 0}, "structure_from_the_learned_potentials": {"cell_angstrom": [10.5, 10.5, 29.0], "elements": "Si O O O O O O O O O Si Si O Si O O O O O Si O O Si Si Si O O Si O O O O O Si Si Si Si O O O Si O Si O O Si O Si O O O O O O O Si Si O O Si O Si Si O O Si O O O O O Si Hf Hf O Hf Hf O O O Hf O Hf O O O O O O O O O O O Hf Hf O O O O O O O O O O O Hf O O O Hf O Hf Hf O Hf O O Hf O Hf Hf O O Hf O O Hf O O Hf Hf O Hf O O O Hf O Hf O O Hf O La O O O O La La O O O B O La La O La O O B", "tags": "01001000000011111010000110011010001111010101011010101011001001100001111011121212221222222221112211222112122112121211121212221112211121211112122111111111111111111111", "positions_angstrom": [[1.001, 0.464, 6.249], [0.936, 9.087, 9.878], [0.733, 9.462, 5.623], [10.414, 1.648, 5.908], [3.064, 8.291, 11.361], [9.079, 9.995, 8.587], [3.467, 5.588, 7.462], [7.79, 6.24, 5.261], [2.524, 7.428, 5.636], [0.857, 7.606, 7.574], [3.625, 1.691, 6.713], [9.263, 5.832, 5.844], [8.947, 9.286, 12.045], [4.624, 8.262, 10.714], [6.228, 1.83, 12.351], [7.642, 3.964, 12.253], [7.666, 6.683, 11.655], [1.061, 4.887, 7.811], [0.874, 10.045, 12.307], [0.24, 6.236, 8.204], [2.949, 3.075, 7.2], [9.174, 3.035, 7.941], [0.988, 7.881, 5.972], [8.253, 5.228, 11.326], [3.283, 4.417, 11.222], [4.939, 6.402, 5.313], [7.831, 2.153, 5.883], [9.777, 0.126, 11.814], [0.284, 6.289, 9.795], [4.55, 7.909, 7.393], [4.761, 1.574, 10.277], [6.599, 3.22, 7.941], [0.977, 0.293, 7.855], [2.572, 4.368, 8.074], [7.66, 2.349, 11.793], [0.094, 10.275, 9.116], [0.596, 5.948, 11.35], [7.326, 8.993, 10.389], [10.41, 6.859, 5.251], [4.394, 5.425, 11.76], [3.802, 6.824, 6.428], [7.797, 2.331, 10.178], [9.294, 2.764, 6.317], [8.066, 4.794, 9.757], [5.089, 1.95, 6.045], [7.444, 8.336, 11.945], [3.035, 4.144, 9.62], [7.906, 3.385, 8.918], [8.898, 1.424, 12.432], [3.947, 0.714, 7.946], [5.615, 8.378, 12.012], [9.305, 6.053, 7.468], [10.252, 0.76, 10.378], [6.349, 5.993, 7.423], [1.807, 4.955, 11.686], [4.635, 1.678, 11.888], [7.565, 9.588, 8.917], [6.233, 4.165, 5.486], [0.78, 7.413, 12.022], [6.339, 5.727, 5.816], [6.504, 0.295, 8.691], [4.954, 0.437, 9.154], [1.481, 8.727, 11.37], [2.498, 0.951, 5.801], [7.126, 8.416, 7.898], [6.422, 2.822, 6.354], [9.533, 4.225, 5.592], [9.776, 5.196, 11.873], [5.327, 7.186, 9.677], [3.661, 3.01, 12.059], [4.48, 9.577, 9.816], [5.906, 7.376, 8.128], [1.945, 3.304, 19.512], [9.005, 3.029, 19.604], [1.963, 10.104, 18.058], [8.932, 7.119, 23.32], [5.239, 8.543, 19.511], [1.929, 8.373, 21.735], [4.202, 1.608, 15.51], [1.932, 0.399, 21.93], [3.681, 9.785, 22.219], [5.431, 8.373, 21.738], [5.401, 3.056, 19.492], [0.184, 5.969, 23.743], [3.681, 3.162, 23.69], [8.932, 5.647, 21.934], [0.181, 8.409, 23.692], [5.43, 3.123, 21.734], [7.177, 3.161, 23.69], [7.181, 8.412, 23.695], [3.683, 0.722, 23.744], [0.239, 5.03, 15.629], [3.667, 9.706, 20.192], [0.868, 2.653, 14.479], [3.682, 4.534, 22.219], [0.181, 9.784, 22.222], [6.865, 9.826, 16.036], [7.555, 5.65, 16.203], [0.182, 3.161, 23.688], [7.18, 0.722, 23.749], [1.932, 3.124, 21.734], [0.386, 10.085, 15.744], [7.372, 8.341, 13.63], [3.682, 5.972, 23.746], [1.814, 1.778, 16.745], [8.93, 8.374, 21.738], [5.433, 0.398, 21.93], [0.038, 0.744, 17.405], [5.054, 7.03, 15.137], [5.43, 5.648, 21.931], [3.704, 4.237, 20.126], [7.181, 9.784, 22.224], [0.194, 1.919, 19.072], [1.933, 7.119, 23.317], [3.666, 0.698, 17.363], [7.186, 9.398, 19.901], [7.342, 5.512, 18.269], [8.93, 0.397, 21.935], [3.656, 1.973, 18.959], [5.432, 1.869, 23.318], [8.702, 6.85, 18.798], [8.931, 1.87, 23.319], [5.431, 7.119, 23.32], [7.18, 5.972, 23.744], [3.525, 4.431, 15.256], [1.968, 8.715, 19.616], [7.229, 4.361, 20.079], [0.182, 0.722, 23.744], [1.932, 1.871, 23.317], [0.179, 9.585, 20.185], [10.422, 7.431, 15.517], [9.049, 8.57, 19.555], [7.18, 4.535, 22.219], [2.117, 4.307, 17.823], [0.182, 4.535, 22.218], [3.467, 7.528, 18.903], [5.754, 1.823, 17.159], [5.575, 4.367, 18.05], [7.162, 0.366, 17.768], [1.934, 5.649, 21.927], [1.831, 3.716, 15.884], [3.677, 8.412, 23.689], [8.93, 3.123, 21.735], [1.468, 8.593, 16.518], [0.188, 4.233, 20.13], [5.241, 5.13, 13.894], [8.767, 4.03, 17.92], [4.012, 0.5, 12.781], [8.999, 9.804, 17.949], [7.239, 1.822, 19.34], [4.042, 5.981, 17.235], [8.587, 3.614, 15.648], [6.01, 7.096, 18.348], [0.716, 7.909, 18.248], [8.804, 1.566, 16.83], [5.406, 2.236, 15.856], [5.217, 10.008, 18.119], [8.148, 7.929, 15.747], [5.192, 9.207, 14.375], [3.156, 9.61, 15.801], [2.024, 0.815, 14.219], [6.171, 3.069, 15.118], [2.003, 6.635, 15.99], [0.685, 6.312, 15.696]]}, "structure_after_r2SCAN": {"cell_angstrom": [10.5, 10.5, 29.0], "elements": "Si O O O O O O O O O Si Si O Si O O O O O Si O O Si Si Si O O Si O O O O O Si Si Si Si O O O Si O Si O O Si O Si O O O O O O O Si Si O O Si O Si Si O O Si O O O O O Si Hf Hf O Hf Hf O O O Hf O Hf O O O O O O O O O O O Hf Hf O O O O O O O O O O O Hf O O O Hf O Hf Hf O Hf O O Hf O Hf Hf O O Hf O O Hf O O Hf Hf O Hf O O O Hf O Hf O O Hf O La O O O O La La O O O B O La La O La O O B", "tags": "01001000000011111010000110011010001111010101011010101011001001100001111011121212221222222221112211222112122112121211121212221112211121211112122111111111111111111111", "positions_angstrom": [[1.001, 0.464, 6.249], [0.932, 9.092, 9.864], [0.733, 9.462, 5.623], [10.414, 1.648, 5.908], [3.05, 8.277, 11.291], [9.079, 9.995, 8.587], [3.467, 5.588, 7.462], [7.79, 6.24, 5.261], [2.524, 7.428, 5.636], [0.857, 7.606, 7.574], [3.625, 1.691, 6.713], [9.263, 5.832, 5.844], [9.088, 9.222, 11.861], [4.612, 8.269, 10.71], [6.261, 1.836, 12.288], [7.766, 3.942, 12.216], [7.671, 6.685, 11.708], [1.061, 4.887, 7.811], [0.953, 10.138, 12.256], [0.24, 6.236, 8.204], [2.949, 3.075, 7.2], [9.174, 3.035, 7.941], [0.988, 7.881, 5.972], [8.288, 5.238, 11.303], [3.309, 4.512, 11.195], [4.939, 6.402, 5.313], [7.831, 2.153, 5.883], [9.856, 0.113, 11.758], [0.284, 6.31, 9.798], [4.55, 7.909, 7.393], [4.831, 1.731, 10.147], [6.599, 3.22, 7.941], [0.977, 0.293, 7.855], [2.572, 4.368, 8.074], [7.72, 2.337, 11.768], [0.099, 10.279, 9.109], [0.623, 6.014, 11.359], [7.272, 9.047, 10.392], [10.41, 6.859, 5.251], [4.445, 5.516, 11.616], [3.802, 6.824, 6.428], [7.829, 2.319, 10.154], [9.294, 2.764, 6.317], [8.075, 4.81, 9.741], [5.089, 1.95, 6.045], [7.484, 8.384, 11.884], [3.007, 4.174, 9.616], [7.906, 3.385, 8.918], [8.93, 1.374, 12.384], [3.947, 0.714, 7.946], [5.581, 8.278, 12.013], [9.305, 6.053, 7.468], [10.3, 0.812, 10.334], [6.349, 5.993, 7.423], [1.827, 5.006, 11.707], [4.69, 1.806, 11.747], [7.565, 9.588, 8.917], [6.233, 4.165, 5.486], [0.802, 7.468, 12.031], [6.339, 5.727, 5.816], [6.504, 0.295, 8.691], [4.967, 0.471, 9.148], [1.499, 8.779, 11.364], [2.498, 0.951, 5.801], [7.126, 8.416, 7.898], [6.422, 2.822, 6.354], [9.533, 4.225, 5.592], [9.801, 5.256, 11.885], [5.331, 7.222, 9.655], [3.629, 3.062, 11.981], [4.514, 9.659, 9.907], [5.906, 7.376, 8.128], [2.111, 4.148, 18.989], [9.196, 3.989, 18.957], [2.073, 11.065, 17.464], [9.13, 8.116, 22.697], [5.404, 9.454, 18.921], [2.126, 9.37, 21.113], [4.63, 2.104, 14.932], [2.129, 1.395, 21.308], [3.878, 10.782, 21.596], [5.628, 9.37, 21.115], [5.624, 3.936, 18.86], [0.382, 6.966, 23.121], [3.878, 4.159, 23.068], [9.129, 6.643, 21.311], [0.379, 9.406, 23.07], [5.627, 4.12, 21.111], [7.375, 4.158, 23.067], [7.378, 9.408, 23.072], [3.88, 1.719, 23.121], [0.387, 5.979, 14.792], [3.866, 10.725, 19.572], [0.312, 3.213, 14.794], [3.879, 5.531, 21.596], [0.379, 10.781, 21.599], [7.214, 10.691, 15.566], [7.638, 6.544, 15.557], [0.379, 4.158, 23.066], [7.378, 1.719, 23.126], [2.129, 4.121, 21.112], [0.548, 10.929, 15.169], [7.363, 8.685, 13.479], [3.879, 6.968, 23.124], [2.268, 2.636, 16.057], [9.128, 9.37, 21.115], [5.631, 1.395, 21.307], [0.168, 1.884, 16.543], [4.919, 7.787, 15.064], [5.628, 6.645, 21.308], [3.882, 5.239, 19.451], [7.378, 10.781, 21.601], [0.428, 2.915, 18.317], [2.13, 8.115, 22.695], [3.862, 1.553, 16.868], [7.396, 10.369, 19.179], [7.491, 6.416, 17.597], [9.128, 1.394, 21.312], [3.809, 2.878, 18.448], [5.629, 2.866, 22.695], [8.702, 8.05, 17.717], [9.128, 2.866, 22.696], [5.628, 8.116, 22.697], [7.377, 6.969, 23.121], [3.522, 5.044, 14.714], [2.121, 9.792, 19.049], [7.455, 5.334, 19.449], [0.379, 1.718, 23.122], [2.13, 2.868, 22.695], [0.346, 10.642, 19.595], [10.761, 8.4, 14.761], [9.322, 9.518, 18.868], [7.377, 5.532, 21.596], [2.114, 5.179, 17.298], [0.38, 5.532, 21.596], [3.543, 8.6, 18.265], [5.845, 2.682, 16.775], [5.814, 5.185, 17.378], [7.38, 1.232, 17.301], [2.131, 6.646, 21.305], [1.829, 4.609, 15.456], [3.875, 9.409, 23.067], [9.128, 4.12, 21.113], [1.621, 9.451, 16.04], [0.373, 5.162, 19.541], [5.427, 6.064, 13.726], [9.021, 5.055, 17.325], [3.99, 0.596, 12.522], [9.313, 10.84, 17.369], [7.421, 2.769, 18.855], [4.035, 6.713, 17.057], [8.745, 4.479, 15.001], [6.038, 7.781, 18.131], [0.763, 8.848, 17.802], [8.758, 2.556, 16.402], [5.635, 2.963, 15.387], [5.389, 10.752, 17.412], [8.584, 8.84, 15.437], [5.341, 9.873, 14.253], [3.216, 10.448, 15.273], [2.206, 1.584, 13.808], [6.351, 3.865, 14.706], [2.136, 7.436, 15.621], [0.905, 7.22, 15.012]]}, "run_times": ["melt and quench of 2 cells with the learned potential PET-MAD, 64 runs (164 atoms): 2,073 to 5,187 s each on 4 vCPUs (AMD EPYC, Intel Xeon).", "r²SCAN relaxation, 127 runs (164 atoms): 141 to 1,256 s each on 16 vCPUs (AMD EPYC, Intel Xeon).", "HSE06 single point, 4 runs (164 atoms): 614 to 1,033 s each on 16 vCPUs (Intel Xeon)."]}